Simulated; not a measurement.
{"formula": "MgPtO3", "space_group": "R3c", "property": "Seebeck coefficient against doping and temperature", "of": {"carriers": "holes"}, "method": {"name": "Boltzmann equation at a constant relaxation time, on HSE06's bands with spin–orbit coupling, as our own script fitted them to its levels and r²SCAN's", "program": "The DFT code and BoltzTraP2 26.3.1", "known_error": "In our only tests with gaps over 1 eV in r²SCAN, on three oxides and TiCoSb, whose gaps reach 2.2 eV, it fell short of all 14 measured coefficients, typically by a third."}, "notes": ["BoltzTraP2 interpolated the bands from 222 k-points that symmetry leaves distinct, and misses further points near the edges by about 2 meV.", "Each mass is that of one parabolic band with as many holes and the same conductivity or Seebeck coefficient.", "The values without an axis are for grains of all orientations side by side.", "While one sign of carrier conducts, the coefficient depends on how the relaxation time changes with energy, and not on its length. The second set of values has scattering in proportion to the density of states, which in doped crystals missed measurements by more, nearly always falling short, and sometimes had the wrong sign.", "Doping only moves the Fermi level in the static crystal's bands, which is crude at 10²¹ per cm³. Phonon drag and polarons are left out, and whether the crystal can be so doped or so heated isn't calculated.", "The remaining notes are on the crystal's structure and ground state.", "In our tests on compounds of Rh, Ir, Pd, Pt or Au with oxygen or a halogen, the gap in r²SCAN was typically 30 to 50% narrower than HSE06's, which may itself be too wide."], "caution": "Some of these results are doubtful; see the notes after them.", "structure": {"cell": {"a": 5.149, "c": 13.722}, "sites": [["Mg", "6a", 0, 0, 0], ["Pt", "6a", 0, 0, 0.2027], ["O", "18b", 0.0348, 0.3631, 0.273]], "relaxed_in": "r²SCAN", "starting_structure": "a calculated one from the Open Quantum Materials Database"}, "values": {"net_doping_per_cm3": [1e+18, 1e+19, 1e+20, 1e+21], "seebeck_coefficient_microvolt_per_K": {"300 K": [690, 492, 296, 121], "600 K": [774, 575, 378, 185], "900 K": [812, 614, 416, 219]}, "seebeck_coefficient_with_scattering_by_density_of_states_microvolt_per_K": {"300 K": [629, 431, 237, 66], "600 K": [716, 518, 320, 130], "900 K": [765, 567, 369, 174]}, "seebeck_coefficient_by_axis_microvolt_per_K": {"a": {"300 K": [693, 495, 300, 130], "600 K": [783, 585, 387, 196], "900 K": [821, 623, 424, 228]}, "c": {"300 K": [687, 488, 292, 109], "600 K": [761, 562, 364, 171], "900 K": [800, 601, 403, 206]}}, "conductivity_over_relaxation_time_1e18_per_ohm_m_s": {"300 K": [0.012, 0.12, 1.2, 10], "600 K": [0.0082, 0.082, 0.81, 7.3], "900 K": [0.0058, 0.058, 0.58, 5.3]}, "conductivity_over_relaxation_time_by_axis_1e18_per_ohm_m_s": {"a": {"300 K": [0.0095, 0.095, 0.94, 8.3], "600 K": [0.007, 0.07, 0.7, 6.4], "900 K": [0.0052, 0.052, 0.52, 4.8]}, "c": {"300 K": [0.016, 0.16, 1.6, 14], "600 K": [0.011, 0.11, 1.0, 9.0], "900 K": [0.0071, 0.071, 0.7, 6.3]}}, "fermi_level_below_the_valence_band_top_eV": {"300 K": [-0.15, -0.09, -0.02, 0.06], "600 K": [-0.35, -0.24, -0.12, 0.02], "900 K": [-0.59, -0.41, -0.23, -0.04]}, "conductivity_mass_in_electron_masses": {"300 K": [2.4, 2.4, 2.4, 2.8], "600 K": [3.4, 3.4, 3.5, 3.9], "900 K": [4.8, 4.8, 4.9, 5.3]}, "seebeck_mass_in_electron_masses": {"300 K": [4.6, 4.6, 4.6, 4.6], "600 K": [4.4, 4.4, 4.4, 4.2], "900 K": [3.9, 3.9, 3.9, 3.8]}, "highest_power_factor_over_relaxation_time_1e10_W_per_m_K2_s": {"300 K": 16, "600 K": 25, "900 K": 26}, "doping_at_that_power_factor_per_cm3": {"300 K": 6e+20, "600 K": 1e+21, "900 K": 1e+21}, "seebeck_coefficient_at_that_power_factor_microvolt_per_K": {"300 K": 160, "600 K": 185, "900 K": 219}, "gap_of_these_bands_eV": 2.71}, "ground_state": {"method": "r²SCAN", "program": "dft", "energy_above_hull_meV_per_atom": 21, "magnetic_order": "none"}, "notes_on_the_results": {"notes": ["The bands are r²SCAN's, corrected by a fit to HSE06's own levels at 42 k-points. Near the edges the fit misses a point that is left out of it by about 7 meV, on average.", "The bands have a gap of 2.71 eV, against a gap of 1.52 eV in r²SCAN with spin–orbit coupling.", "Within 0.3 eV of their top, the valence bands have maxima at a point near k = (0.24, 0.38, 1) (6 valleys, in one spin–orbit branch) and at a point near k = (0, 0, 0.86) (2 valleys, in one spin–orbit branch, 0.27 eV lower). Here k is in the reciprocal axes of the conventional cell. Valleys with a barrier of under 15 meV between them count as one. Where the coupling parts the spins, a valley that is named for a point may lie beside it.", "The highest power factor is sought among the dopings of 10¹⁷ to 10²¹ per cm³ that give the coefficient the carriers' own sign, and leave the Fermi level within 0.5 eV of the gap. At 600 and 900 K it is still rising at one of those limits."]}, "run_times": {"this_property": ["r²SCAN+SOC single point with band energies, 3 runs (10 atoms, 108 k-points): from 12 s (bands at 94 k-points) to 20 s (bands at 93 k-points) on 16 vCPUs (Intel Xeon), summing to 46 s.", "r²SCAN+SOC single point with band energies, 4 runs (10 atoms, 108 k-points): from 13 s (bands at 5 k-points) to 36 s (bands at 17 k-points) on 4 vCPUs (Intel Xeon), summing to 95 s.", "Gaussian-process model of a hybrid's correction to the bands, 3 runs: 2 s each on 4 vCPUs (Intel Xeon), summing to 6 s.", "HSE06+SOC single point with band energies, 2 runs (10 atoms, 50 k-points, light settings): 77 s (bands at 14 k-points) and 90 s (bands at 18 k-points) on 16 vCPUs (Intel Xeon).", "BoltzTraP2, band interpolation and Boltzmann transport (10 atoms, 14 bands, 222 irreducible k-points): 10 s on 4 vCPUs (Intel Xeon).", "BoltzTraP2, band interpolation and search for valleys (10 atoms, 14 bands, 222 irreducible k-points): 3 s on 4 vCPUs (Intel Xeon).", "Together these used 64 vCPU-minutes."]}}